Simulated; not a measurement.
{"film": "amorphous SiOCN with 11% H", "guest": "Fe", "method": "Plane-wave PAW DFT in our DFT code, at Γ, in fixed periodic cells with one added atom of the guest. Many starts were proposed by a learned potential, and r²SCAN found every structure here, with a cutoff of 330 eV, coarse grids and a held total spin. Energies are single points at those structures, with a free spin and the program's search for lower electronic states, in r²SCAN, r²SCAN+rVV10 and PBEsol at 570 eV, and in HSE06 and DD-PBE0 at 510 eV. (The cutoffs are smooth, and the program's warnings quote their upper ends, 10% higher.) Another method may prefer another site, spin or path than r²SCAN's. DD-PBE0 is PBE0 with 1/ε∞ of exact exchange, here 0.36. A full shell with a wide gap was tested for a magnetic state only in r²SCAN. There is no spin–orbit coupling, and no thermal or zero-point term. A cell's highest filled and lowest empty Kohn–Sham levels are given where they lie at the guest, shifted for its images, which can put them outside the gap.", "cells": "The film is modelled by 5 periodic cells, with no surface, which were chosen from 12 for a low energy and a wide gap. Each was built from chosen groups, with no dangling bond, by Wooten, Winer and Weaire's bond switching on our own rough springs, at a chosen 2.25 g/cm³, so its chemistry is assumed, and a deposited film has more defects. The learned potential PET-MAD-S 1.6 then relaxed each, with or without a brief anneal, and kept whichever of 40 or more local disturbances lowered it, and r²SCAN+rVV10 relaxed it to zero stress. This record uses 3 of them.", "check_against_measurements": "We found no measured energy of solution or charge level to check these against. Ten ions' bonds in silica, two silicate glasses and As₂Se₃ were a mean of 3.7% from those in X-ray absorption, and mostly too long, which missed our mark of 3%. The measured ions have compensating charges nearby, which these lack, and six are in a glass of another composition.", "known_errors": "Cells scatter by a median 0.14 eV, and in 10 trials another seed's first search moved the stablest energy by a mean of 0.15 eV (each about 6% of a typical one), and at worst by 0.65 eV. In cells four times as large, 9 energies at charge +1 moved by a mean of 0.02 eV (about 1%), 16 at +2 by 0.10 eV (2%), and 10 at higher charges by 0.25 eV (5%), and at worst by 0.53 eV. About a tenth of charged sites have a potential that is centred away from the guest, and can be further off. VASP's r²SCAN, at the same structures, differed from 21 energies of solution by a mean of 0.04 eV (1.5%). A search twice as hard found a site over 0.1 eV lower for 16 of 81 charges, and ended that much higher for 3. Real films have rarer and deeper sites, and other defects, than a few small cells do, and their density may differ.", "film_alone": {"atoms_in_a_cell": {"Si": 40, "O": 40, "N": 18, "C": 10, "H": 14}, "density_g_per_cm3": 2.35, "r²SCAN_permittivity_at_Γ_as_a_median_of_three_cells": {"static": 4.79, "optical": 2.75}, "gap_at_Γ_eV": {"r²SCAN": 4.75, "r²SCAN+rVV10": 4.66, "PBEsol": 4.15, "HSE06": 5.63, "DD-PBE0": 7.36}}, "definitions": "An energy of solution is that of moving one atom from its own crystal (ferromagnetic bcc Fe, relaxed in each semilocal method on a dense mesh), or from the vacuum, to the lowest site found in a cell. Any electrons go to or from the middle of that method's gap. A real contact sets another Fermi level, and each eV higher adds the charge × 1 eV, so a negative energy needn't mean that the metal dissolves. A charge is the whole cell's, and needn't be the guest's oxidation state. Its images are corrected by Kumagai and Oba's scheme. Charges from −1 to +3 were tried. A learned potential relaxed over 100 starts in a cell, in its voids and its bonds, and at each charge r²SCAN relaxed the lowest few and some others. In cell 3 r²SCAN also started from low sites found there for Pt. The guest replaces no atom, so a slow reaction with the film could end lower. A charge has values only if r²SCAN leaves no loose electron, hole or spin in the film in at least half of the cells, though the film's own bonds may take up or give a pair of electrons. A level under 0 or over the gap lies in a band. Two of the film's atoms count as bonded up to 0.33 Å over their covalent radii's sum, unless both are Si, Ge, B or P and they share two or more N, O or C neighbours. A bond is listed as broken or made only if their distance also changes by over 0.5 Å, and a metal's contacts with metals, Si or Ge aren't listed.", "stablest_charge_at_mid-gap": {"r²SCAN": "0", "r²SCAN+rVV10": "0", "PBEsol": "0", "HSE06": "0", "DD-PBE0": "0"}, "its_mean_energy_of_solution_eV": {"from_its_crystal": {"r²SCAN": 2.15, "r²SCAN+rVV10": 2.13, "PBEsol": 3.1}, "from_the_free_atom": {"r²SCAN": -2.47, "r²SCAN+rVV10": -2.76, "PBEsol": -2.56, "HSE06": -1.92, "DD-PBE0": -1.88}}, "references'_moments_μB": {"the_free_atom": 4.0, "an_atom_of_its_crystal": {"r²SCAN": 2.6, "r²SCAN+rVV10": 2.6, "PBEsol": 2.1}}, "mean_charge_levels_over_the_valence_edge_eV": {"r²SCAN": {"+3/+2": -0.98, "+2/+1": 1.11, "+1/0": 1.78, "0/−1": 3.18}, "r²SCAN+rVV10": {"+3/+2": -0.98, "+2/+1": 1.12, "+1/0": 1.79, "0/−1": 3.18}, "PBEsol": {"+3/+2": -0.95, "+2/+1": 0.69, "+1/0": 1.92, "0/−1": 2.19}, "HSE06": {"+3/+2": -0.66, "+2/+1": 2.14, "+1/0": 2.23, "0/−1": 4.36}, "DD-PBE0": {"+3/+2": 0.15, "+2/0": 3.19, "0/−1": 5.77}}, "methods_agree_on": {"the_stablest_charge": true, "the_sign_from_its_crystal": true, "the_sign_from_the_free_atom": true}, "by_charge": {"−1": {"mean_from_its_crystal_eV": {"r²SCAN": 2.96, "r²SCAN+rVV10": 2.97, "PBEsol": 3.21}, "mean_from_the_free_atom_eV": {"r²SCAN": -1.67, "r²SCAN+rVV10": -1.91, "PBEsol": -2.45, "HSE06": -0.37, "DD-PBE0": 0.2}, "r²SCAN_lowest_sites": {"cell 1": {"from_its_crystal_eV": 3.56, "charge_correction_in_that_eV": 0.31, "film's_bonds_changed": {"broken": {"N–H": 2}, "made": {"H–H": 1}}, "neighbours_Å": "H 1.62, H 1.62, N 2.10, N 2.11, O 2.18", "guest's_Bader_charge_e": 0.9, "cell's_moment_μB": 3.0, "guest's_Hirshfeld_moment_μB": 2.82, "highest_filled_level": {"over_the_film's_valence_edge_eV": 3.89, "share_on_the_guest": 0.82}, "atoms_within_3.6_Å_of_the_guest_xyz": "H 0.32 -1.10 -1.15; H 0.04 -0.37 -1.58; N 0.25 0.47 2.03; N 0.69 1.97 -0.31; O -2.13 0.42 -0.21; Si 1.03 1.84 1.37; H 1.40 -2.08 0.48; O -2.09 -2.06 -0.12; Si -3.05 -0.84 -0.60; Si -0.26 3.12 -1.03; Si -2.68 1.97 -0.17; Si -0.72 0.14 3.37; O -1.82 2.60 -1.38; C 1.49 -3.16 0.30; H 0.45 -3.49 0.16"}, "cell 2": {"from_its_crystal_eV": 2.85, "charge_correction_in_that_eV": 0.33, "film's_bonds_changed": {"broken": {"Si–C": 2}}, "neighbours_Å": "C 1.94, C 2.08, Si 2.12, N 2.19, Si 2.23, Si 2.26", "guest's_Bader_charge_e": 0.02, "cell's_moment_μB": 1.0, "guest's_Hirshfeld_moment_μB": 1.01, "highest_filled_level": {"over_the_film's_valence_edge_eV": 2.56, "share_on_the_guest": 0.71}, "lowest_empty_level": {"over_the_film's_valence_edge_eV": 4.45, "share_on_the_guest": 0.34}, "atoms_within_3.6_Å_of_the_guest_xyz": "C -0.22 1.79 0.72; C -0.92 -1.84 -0.28; Si -0.08 0.50 2.06; N -0.89 0.29 -1.98; Si -0.60 1.85 -1.11; Si 2.08 0.87 -0.02; Si -2.02 -0.87 -1.34; O 1.79 -2.03 -1.12; Si 0.57 -2.85 -0.51; N -3.16 -0.01 -0.29; N 3.09 -0.07 1.13; C 2.69 0.58 -1.84; O 1.29 0.58 3.00; Si -1.83 -2.68 1.03; C 0.71 2.90 -1.95; N -2.15 2.58 -1.26; O 2.62 2.46 0.08"}, "cell 3": {"from_its_crystal_eV": 2.46, "charge_correction_in_that_eV": 0.34, "film's_bonds_changed": {"broken": {"Si–O": 1, "Si–C": 1}}, "neighbours_Å": "O 1.87, C 2.03, Si 2.36, Si 2.51", "guest's_Bader_charge_e": 0.84, "cell's_moment_μB": 3.0, "guest's_Hirshfeld_moment_μB": 2.95, "highest_filled_level": {"over_the_film's_valence_edge_eV": 2.69, "share_on_the_guest": 0.83}, "lowest_empty_level": {"over_the_film's_valence_edge_eV": 4.45, "share_on_the_guest": 0.79}, "atoms_within_3.6_Å_of_the_guest_xyz": "O -0.78 -0.15 -1.69; C 1.10 -1.69 -0.21; Si 0.34 0.62 2.25; H 0.25 -2.34 -0.43; Si -1.72 1.50 1.04; H 1.62 -2.08 0.66; Si -2.32 -0.42 -1.45; O -2.60 -1.43 -0.14; O 1.31 1.92 1.88; O -1.04 1.47 2.60; Si 2.32 -1.66 -1.56; O -3.12 1.00 -1.29"}}}, "0": {"mean_from_its_crystal_eV": {"r²SCAN": 2.15, "r²SCAN+rVV10": 2.13, "PBEsol": 3.1}, "mean_from_the_free_atom_eV": {"r²SCAN": -2.47, "r²SCAN+rVV10": -2.76, "PBEsol": -2.56, "HSE06": -1.92, "DD-PBE0": -1.88}, "r²SCAN_lowest_sites": {"cell 1": {"from_its_crystal_eV": 2.51, "film's_bonds_changed": {"broken": {"N–H": 1}}, "neighbours_Å": "H 1.60, N 1.94, N 2.22", "guest's_Bader_charge_e": 1.08, "cell's_moment_μB": 4.0, "guest's_Hirshfeld_moment_μB": 3.63, "highest_filled_level": {"over_the_film's_valence_edge_eV": 1.62, "share_on_the_guest": 0.88}, "lowest_empty_level": {"over_the_film's_valence_edge_eV": 3.63, "share_on_the_guest": 0.73}, "atoms_within_3.6_Å_of_the_guest_xyz": "H -0.76 -1.29 -0.57; N -0.61 1.16 1.42; N 1.61 1.26 -0.88; H 1.26 2.07 -0.36; Si -1.62 2.34 0.73; O 1.72 -2.55 0.17; O -0.33 1.02 -2.92; Si 1.20 1.50 -2.60; O -0.97 3.09 -0.60; Si -0.30 1.05 3.12; Si 3.23 0.99 -0.13; H -1.46 -0.92 3.12"}, "cell 2": {"from_its_crystal_eV": 2.24, "film's_bonds_changed": {"broken": {"N–H": 1}}, "neighbours_Å": "H 1.63, N 1.95, N 2.21", "guest's_Bader_charge_e": 1.11, "cell's_moment_μB": 4.0, "guest's_Hirshfeld_moment_μB": 3.61, "highest_filled_level": {"over_the_film's_valence_edge_eV": 1.51, "share_on_the_guest": 0.91}, "lowest_empty_level": {"over_the_film's_valence_edge_eV": 3.23, "share_on_the_guest": 0.8}, "atoms_within_3.6_Å_of_the_guest_xyz": "H -0.13 1.31 -0.97; N -0.44 -1.82 -0.55; N 1.16 0.69 1.74; H 1.97 1.20 1.38; O 0.66 -1.93 1.75; H 1.50 1.47 -1.85; Si 0.20 -2.95 0.57; Si 1.60 -0.88 2.47; Si -1.41 -2.06 -1.91; O -1.26 0.97 2.73; Si 0.17 1.72 2.79; H 2.47 -1.22 -2.25"}, "cell 3": {"from_its_crystal_eV": 1.71, "film's_bonds_changed": {"broken": {"Si–C": 1}}, "neighbours_Å": "C 1.97, O 2.04, Si 2.38", "guest's_Bader_charge_e": 0.89, "cell's_moment_μB": 4.0, "guest's_Hirshfeld_moment_μB": 3.6, "highest_filled_level": {"over_the_film's_valence_edge_eV": 1.77, "share_on_the_guest": 0.91}, "lowest_empty_level": {"over_the_film's_valence_edge_eV": 3.24, "share_on_the_guest": 0.74}, "atoms_within_3.6_Å_of_the_guest_xyz": "C 0.44 -1.50 -1.19; O -1.61 1.13 -0.57; Si 0.14 1.23 2.04; H 0.63 -2.41 -0.60; H -0.38 -1.72 -1.89; Si 1.96 -1.09 -2.07; O -1.37 1.98 1.94; Si -2.84 0.29 -1.34; Si -2.30 2.19 0.64; O 0.90 2.66 1.66; O -3.23 -0.80 -0.21; O 3.20 -1.06 -0.99"}}}, "+1": {"mean_from_its_crystal_eV": {"r²SCAN": 2.75, "r²SCAN+rVV10": 2.67, "PBEsol": 3.25}, "mean_from_the_free_atom_eV": {"r²SCAN": -1.88, "r²SCAN+rVV10": -2.21, "PBEsol": -2.4, "HSE06": -1.33, "DD-PBE0": -1.22}, "r²SCAN_lowest_sites": {"cell 1": {"from_its_crystal_eV": 3.2, "charge_correction_in_that_eV": 0.33, "film's_bonds_changed": "none", "neighbours_Å": "O 2.07, O 2.15, O 2.24, O 2.49", "guest's_Bader_charge_e": 0.88, "cell's_moment_μB": 3.0, "guest's_Hirshfeld_moment_μB": 2.91, "highest_filled_level": {"over_the_film's_valence_edge_eV": 2.46, "share_on_the_guest": 0.86}, "atoms_within_3.6_Å_of_the_guest_xyz": "O 1.54 1.11 -0.83; O -1.45 -0.31 1.56; O 0.59 -2.14 -0.31; O -2.11 -1.11 -0.75; O -0.82 2.07 -1.44; Si 0.72 2.04 -1.95; Si -2.84 -0.80 0.68; Si 2.26 -2.04 -0.12; Si -0.73 -0.69 3.07; N 2.63 -1.39 1.42; O -1.78 2.79 0.76; Si -0.49 -3.36 0.03; O 0.34 -1.91 2.83; H 2.24 1.73 2.03"}, "cell 2": {"from_its_crystal_eV": 2.75, "charge_correction_in_that_eV": 0.31, "film's_bonds_changed": {"broken": {"Si–C": 1}}, "neighbours_Å": "C 2.00, N 2.10, O 2.14, C 2.16, Si 2.30, Si 2.56", "guest's_Bader_charge_e": 0.75, "cell's_moment_μB": 3.0, "guest's_Hirshfeld_moment_μB": 2.69, "highest_filled_level": {"over_the_film's_valence_edge_eV": 0.27, "share_on_the_guest": 0.73}, "lowest_empty_level": {"over_the_film's_valence_edge_eV": 1.84, "share_on_the_guest": 0.7}, "atoms_within_3.6_Å_of_the_guest_xyz": "C -1.22 -1.58 -0.04; N -1.08 0.63 -1.69; O 1.38 -1.47 -0.72; C 0.02 2.03 0.76; Si -0.44 0.80 2.11; Si -0.78 2.23 -0.96; Si 1.96 1.61 0.34; Si -2.30 -0.50 -1.05; Si 0.28 -2.60 -0.28; C 2.35 1.06 -1.48; Si 2.65 -0.77 -1.52; N 2.80 0.49 1.43; O 0.79 0.66 3.16; N -3.36 0.35 0.05; Si -2.10 -2.39 1.31; O 0.80 -3.34 1.07; Si 2.13 -0.23 2.89"}, "cell 3": {"from_its_crystal_eV": 2.29, "charge_correction_in_that_eV": 0.36, "film's_bonds_changed": {"broken": {"Si–C": 1}}, "neighbours_Å": "C 1.95, O 2.11, Si 2.30, N 2.52", "guest's_Bader_charge_e": 0.8, "cell's_moment_μB": 3.0, "guest's_Hirshfeld_moment_μB": 3.0, "highest_filled_level": {"over_the_film's_valence_edge_eV": 0.21, "share_on_the_guest": 0.9}, "lowest_empty_level": {"over_the_film's_valence_edge_eV": 2.09, "share_on_the_guest": 0.85}, "atoms_within_3.6_Å_of_the_guest_xyz": "C 0.07 -0.87 1.74; O -2.01 0.60 0.25; Si 1.42 -1.54 -0.94; H -0.72 -1.63 1.77; N 1.64 -0.10 -1.91; H 1.01 -1.34 2.01; Si -0.27 0.52 2.93; O 0.59 1.83 2.45; O 2.77 -1.71 -0.06; O 2.53 2.04 -0.35; Si -3.25 -0.30 -0.42; O -1.73 1.25 2.75; Si 2.99 0.97 -1.52; O 1.00 -2.81 -1.83; Si -2.74 1.58 1.53"}}}, "+2": {"mean_from_its_crystal_eV": {"r²SCAN": 4.01, "r²SCAN+rVV10": 3.88, "PBEsol": 4.64}, "mean_from_the_free_atom_eV": {"r²SCAN": -0.61, "r²SCAN+rVV10": -1.0, "PBEsol": -1.01, "HSE06": -0.65, "DD-PBE0": -0.89}, "r²SCAN_lowest_sites": {"cell 1": {"from_its_crystal_eV": 4.26, "charge_correction_in_that_eV": 1.33, "film's_bonds_changed": "none", "neighbours_Å": "O 2.03, N 2.11, O 2.13, O 2.29, N 2.31", "guest's_Bader_charge_e": 1.4, "cell's_moment_μB": 4.0, "guest's_Hirshfeld_moment_μB": 3.61, "highest_filled_level": {"over_the_film's_valence_edge_eV": -0.9, "share_on_the_guest": 0.91}, "lowest_empty_level": {"over_the_film's_valence_edge_eV": 0.66, "share_on_the_guest": 0.88}, "atoms_within_3.6_Å_of_the_guest_xyz": "O 0.43 0.81 1.81; N 0.72 -1.47 -1.33; O -1.86 0.46 -0.94; O 2.13 -0.55 0.63; N -1.53 -1.40 1.02; H 0.17 -2.31 -1.13; Si -2.68 -0.27 0.34; Si 1.72 -0.29 2.22; H -1.56 -2.29 0.52; Si 2.35 -1.69 -0.57; Si 0.30 -1.16 -3.06; Si -0.62 1.16 3.13; Si -1.22 -1.60 2.82; N -3.03 1.00 1.39; C 0.66 -1.56 3.12"}, "cell 2": {"from_its_crystal_eV": 4.03, "charge_correction_in_that_eV": 1.3, "film's_bonds_changed": "none", "neighbours_Å": "O 2.06, N 2.08, N 2.17, O 2.20", "guest's_Bader_charge_e": 1.38, "cell's_moment_μB": 4.0, "guest's_Hirshfeld_moment_μB": 3.6, "highest_filled_level": {"over_the_film's_valence_edge_eV": -1.15, "share_on_the_guest": 0.9}, "lowest_empty_level": {"over_the_film's_valence_edge_eV": 0.32, "share_on_the_guest": 0.87}, "atoms_within_3.6_Å_of_the_guest_xyz": "O 1.67 0.98 -0.71; N 0.34 -1.85 -0.86; N 0.49 -0.08 2.11; O -1.40 -1.36 1.02; O -0.31 1.68 -1.99; H 0.24 -1.82 -1.88; Si -1.01 -2.62 -0.01; Si 1.24 1.27 -2.28; Si -0.87 -1.12 2.59; Si 0.41 1.59 2.59; Si 2.55 1.67 0.51; Si 2.10 -0.87 2.20; Si 1.85 -2.60 -0.29; N 1.66 -2.36 1.41; N 1.39 2.52 1.49; O 1.31 -0.18 -2.97; O -1.13 2.12 2.48; O -2.70 2.01 -1.18; O -2.19 -2.64 -1.09"}, "cell 3": {"from_its_crystal_eV": 3.75, "charge_correction_in_that_eV": 1.22, "film's_bonds_changed": {"broken": {"Si–N": 1}, "made": {"Si–O": 1}}, "neighbours_Å": "N 1.96, O 2.15, O 2.16, O 2.17, O 2.29", "guest's_Bader_charge_e": 1.4, "cell's_moment_μB": 4.0, "guest's_Hirshfeld_moment_μB": 3.58, "highest_filled_level": {"over_the_film's_valence_edge_eV": -0.18, "share_on_the_guest": 0.9}, "lowest_empty_level": {"over_the_film's_valence_edge_eV": 1.53, "share_on_the_guest": 0.83}, "atoms_within_3.6_Å_of_the_guest_xyz": "N 1.43 -0.70 -1.13; O -1.69 -1.28 -0.35; O 0.55 -0.54 2.01; O 1.31 1.53 0.81; O -2.01 1.08 -0.26; Si 1.62 0.73 2.23; Si -1.06 -2.45 -1.32; Si -2.78 -0.20 -1.03; Si 1.54 2.52 -0.55; Si 1.96 -2.27 -0.75; O -0.87 -1.55 -2.65; C -0.19 2.97 -1.19; Si 2.76 0.04 -1.89; H -0.18 2.58 -2.22; Si -1.98 2.71 -0.63; C 0.43 -3.33 -0.71; Si 0.35 -1.97 2.87; O -0.54 -2.97 1.93"}}}, "+3": {"mean_from_its_crystal_eV": {"r²SCAN": 7.36, "r²SCAN+rVV10": 7.2, "PBEsol": 7.67}, "mean_from_the_free_atom_eV": {"r²SCAN": 2.74, "r²SCAN+rVV10": 2.31, "PBEsol": 2.01, "HSE06": 2.83, "DD-PBE0": 2.63}, "r²SCAN_lowest_sites": {"cell 1": {"from_its_crystal_eV": 7.59, "charge_correction_in_that_eV": 2.56, "film's_bonds_changed": "none", "neighbours_Å": "O 2.02, N 2.11, O 2.14, O 2.28, N 2.30", "guest's_Bader_charge_e": 1.4, "cell's_moment_μB": 3.0, "guest's_Hirshfeld_moment_μB": 3.61, "highest_filled_level": {"over_the_film's_valence_edge_eV": -1.31, "share_on_the_guest": 0.91}, "atoms_within_3.6_Å_of_the_guest_xyz": "O 0.42 0.82 1.80; N 0.70 -1.47 -1.34; O -1.86 0.48 -0.94; O 2.12 -0.54 0.63; N -1.53 -1.39 1.01; H 0.15 -2.31 -1.14; Si -2.69 -0.27 0.33; Si 1.71 -0.29 2.21; H -1.56 -2.28 0.51; Si 2.34 -1.67 -0.58; Si 0.30 -1.16 -3.07; Si -0.63 1.17 3.12; Si -1.23 -1.60 2.81; N -3.03 1.01 1.39; C 0.65 -1.55 3.11"}, "cell 2": {"from_its_crystal_eV": 7.37, "charge_correction_in_that_eV": 2.87, "film's_bonds_changed": {"broken": {"Si–C": 1}, "made": {"Si–O": 1}}, "neighbours_Å": "H 1.93, N 1.95, O 2.05, O 2.06, C 2.13, N 2.47", "guest's_Bader_charge_e": 1.3, "cell's_moment_μB": 3.0, "guest's_Hirshfeld_moment_μB": 2.99, "lowest_empty_level": {"over_the_film's_valence_edge_eV": -1.34, "share_on_the_guest": 0.28}, "atoms_within_3.6_Å_of_the_guest_xyz": "H 1.65 -0.63 0.77; N -0.90 -1.65 0.53; O 1.30 1.47 0.60; O 0.20 1.39 -1.51; C -1.81 0.95 0.61; N -0.65 -0.99 -2.17; C 1.85 -1.70 0.61; Si -2.00 -0.62 1.60; Si -0.93 0.68 -2.47; Si -1.63 -1.97 -1.07; Si 0.92 2.61 -0.60; Si 0.49 -2.86 1.07; Si -1.27 2.65 1.26; Si 1.35 1.86 2.23; O -1.31 -0.42 3.03; O 1.21 0.53 3.13; H 2.72 -1.82 1.27; O -2.56 1.23 -2.08; O -0.10 2.58 2.40; Si -3.26 1.36 -0.52; O -3.12 -1.38 -1.09"}, "cell 3": {"from_its_crystal_eV": 7.13, "charge_correction_in_that_eV": 2.75, "film's_bonds_changed": {"broken": {"Si–N": 1}, "made": {"Si–O": 1}}, "neighbours_Å": "N 1.91, O 2.05, O 2.07, O 2.10, O 2.22", "guest's_Bader_charge_e": 1.75, "cell's_moment_μB": 5.0, "guest's_Hirshfeld_moment_μB": 4.02, "lowest_empty_level": {"over_the_film's_valence_edge_eV": -1.73, "share_on_the_guest": 0.85}, "atoms_within_3.6_Å_of_the_guest_xyz": "N 1.44 -0.66 -1.07; O 0.52 -0.52 1.91; O -1.61 -1.23 -0.41; O 1.23 1.53 0.73; O -1.90 1.08 -0.36; Si 1.61 0.76 2.18; Si -2.75 -0.18 -1.11; Si -1.01 -2.43 -1.40; Si 1.54 2.57 -0.62; Si 1.98 -2.28 -0.78; O -0.79 -1.47 -2.69; C -0.18 3.00 -1.27; Si 2.76 0.07 -1.94; C 0.44 -3.32 -0.77; Si -1.96 2.74 -0.71; Si 0.33 -1.98 2.81; H -0.17 2.62 -2.30; O -0.56 -2.94 1.84"}}}}, "doubts": ["Some of these results are doubtful; see the notes after them."], "notes_on_the_results": {"doubts": ["At charge −1, the cells' sites rank quite differently in PBEsol, HSE06 and DD-PBE0 than in r²SCAN, so the mean there is probably too high, and its levels unsure.", "At charge +1, the cells' sites rank quite differently in PBEsol and DD-PBE0 than in r²SCAN, so the mean there is probably too high, and its levels unsure.", "At charge +3 in cell 1, in r²SCAN, r²SCAN+rVV10, PBEsol, HSE06 and DD-PBE0, a hole lies in the film, or in a new bond between its anions.", "At charge +3 in cell 1, the state in r²SCAN, r²SCAN+rVV10 and PBEsol has a moment of about 3 μB, but the structure was found with 5.", "At charge +3 in cell 2, the program questions the state or energy in r²SCAN, r²SCAN+rVV10, PBEsol, HSE06 and DD-PBE0 (changed_orbitals).", "At charge +3 in cell 2, the program questions the state or energy in HSE06 and DD-PBE0 (unconfirmed_state).", "At charge +3, the cells' sites rank quite differently in DD-PBE0 than in r²SCAN, so the mean there is probably too high, and its levels unsure."]}, "run_times": ["the guest's starting places, by geometry alone, 3 runs: 9 to 16 s each on 4 vCPUs (AMD EPYC 9755).", "relaxations with a learned potential, and not DFT, 30 runs (123 atoms): 5 to 28 s each on one shared H100.", "relaxations at each charge, in r²SCAN at the searches' cutoff, in our DFT code, 3 runs (123 atoms): 343 to 492 s each on one H100.", "single points in r²SCAN, then r²SCAN+rVV10, then PBEsol, with the search for lower states, in our DFT code, 18 runs (122 to 123 atoms): 45 to 592 s each on 8 vCPUs (AMD EPYC, AMD EPYC 9755).", "single points in HSE06, then DD-PBE0, with the search for lower states, in our DFT code, 3 runs (122 atoms): 16 to 19 s each on one H200.", "relaxations of the film with the guest taken out, in r²SCAN at the searches' cutoff, in our DFT code, 3 runs (122 atoms): 358 to 653 s each on 4 vCPUs (AMD EPYC 9755).", "single points in r²SCAN, with the search for lower states, in our DFT code, 2 runs (122 atoms): 61 to 70 s each on 8 vCPUs (AMD EPYC 9755).", "single points in HSE06, then DD-PBE0, with the search for lower states, in our DFT code, 9 runs (123 atoms): 787 to 1,953 s each on 16 vCPUs (AMD EPYC 9755, Intel Xeon 6975P-C, Intel Xeon Platinum 8488C).", "single points in HSE06, then DD-PBE0, with the search for lower states, in our DFT code, 6 runs (123 atoms): 33 to 55 s each on one H100.", "relaxations at each charge, in r²SCAN at the searches' cutoff, in our DFT code, 5 runs (123 atoms): 249 to 618 s each on 4 vCPUs (AMD EPYC 9755).", "the free atom in r²SCAN, in our DFT code (1 atoms): 56 s on 8 vCPUs (AMD EPYC).", "the free atom in r²SCAN+rVV10, in our DFT code (1 atoms): 90 s on 8 vCPUs (AMD EPYC).", "the free atom in PBEsol, in our DFT code (1 atoms): 75 s on 8 vCPUs (AMD EPYC).", "the free atom in HSE06, in our DFT code (1 atoms): 60 s on 8 vCPUs (AMD EPYC).", "the free atom in DD-PBE0, in our DFT code (1 atoms): 187 s on 8 vCPUs (AMD EPYC 9755).", "the guest's own crystal, relaxed in r²SCAN, in our DFT code (1 atoms): 8 s on 8 vCPUs (AMD EPYC).", "the guest's own crystal, relaxed in r²SCAN+rVV10, in our DFT code (1 atoms): 10 s on 8 vCPUs (AMD EPYC).", "the guest's own crystal, relaxed in PBEsol, in our DFT code (1 atoms): 7 s on 8 vCPUs (AMD EPYC)."]}